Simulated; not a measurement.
{"formula": "Gd2OsIrP2O2", "space_group": "P-4m2", "property": "orbital make-up of the electronic states", "method": {"name": "r²SCAN, with Löwdin's projections of the states", "program": "our DFT code", "known_error": "In our tests on 61 crystals, our DFT code and VASP agreed within 0.05 eV on a centre and 1 point on a share nine times in ten, but another choice of orbitals often changes a share by 10 to 60% of itself, and typically moves a centre by 0.1 eV, or by 0.3 for an early metal's d and 0.7 for a metal's p."}, "notes": ["Our DFT code projects the states on free atoms' orbitals, made orthogonal by Löwdin's method, and our own script averages over energy, so counts and shares are approximate.", "A shell's centre is the mean energy of the middle 80% of its filled states, over all its element's atoms, and its marks are the means around their 10% and 90% points. Its count includes its share of the bonds, so a formally empty shell has one too.", "What a shell has below the lowest energy that is counted, as in the 2s bands of N, O and F, is left out, so its count can be short.", "r²SCAN puts Gd's filled 4f states about 3 eV too high, and its empty ones too low.", "Energies are from the Fermi level, and states are counted down to −12 eV. A shell may have gaps between its marks, so its centre is a mean and needn't be a level. Weight in a distant band can pull a mark far out, and the centre too.", "Densities of states are of both spins, and are converged to about 5%, except beside narrow peaks and in dips. Those at the Fermi level are averaged over about 0.1 eV, so beside a steep edge they take in its tail.", "The rest of the states lies in shells that aren't named, such as most elements' outer s, or in no orbital, as between the atoms. Most metals' empty p shells aren't projected on, so their neighbours' counts and shares take in part of that weight.", "The d shell of Gd is wide enough to take in part of the neighbours' states, so its weight in the filled states and at the Fermi level can be too high.", "The remaining notes are on the crystal's structure and ground state.", "r²SCAN can choose the wrong magnetic order in a metal."], "values": {"filled_shells": {"Gd 5d": {"electrons_per_atom": 1.4, "centre_eV": -4.76, "lower_mark_eV": -6.3, "upper_mark_eV": -2.0}, "Gd 4f": {"electrons_per_atom": 7.1, "centre_eV": -5.24, "lower_mark_eV": -5.6, "upper_mark_eV": -4.6}, "Os 5d": {"electrons_per_atom": 7.0, "centre_eV": -3.48, "lower_mark_eV": -6.6, "upper_mark_eV": -1.3}, "Ir 5d": {"electrons_per_atom": 7.8, "centre_eV": -4.1, "lower_mark_eV": -6.8, "upper_mark_eV": -1.6}, "P 3p": {"electrons_per_atom": 3.4, "centre_eV": -5.23, "lower_mark_eV": -7.4, "upper_mark_eV": -1.8}, "O 2p": {"electrons_per_atom": 4.8, "centre_eV": -4.64, "lower_mark_eV": -5.9, "upper_mark_eV": -3.4}}, "states_at_the_fermi_level_per_eV_per_atom": 0.14, "mean_states_per_eV_per_atom_in_ranges_from_the_fermi_level": {"−1.5 to 0 eV": 0.22, "−0.3 to 0 eV": 0.13, "0 to 0.3 eV": 0.16, "0 to 1.5 eV": 0.31}, "shares_at_the_fermi_level_percent": {"P 3p": 26, "Os 5d": 22, "Gd 5d": 16, "Ir 5d": 14, "O 2p": 4, "Gd 4f": 3, "the rest": 14}, "states_at_the_fermi_level_per_eV_per_atom_of_its_element": {"Gd 5d": 0.093, "Gd 4f": 0.017, "Os 5d": 0.25, "Ir 5d": 0.16, "P 3p": 0.15, "O 2p": 0.021}}, "structure": {"cell": {"a": 3.98, "c": 8.079}, "sites": [["Gd", "2g", 0, 0.5, 0.3622], ["Os", "1a", 0, 0, 0], ["Ir", "1b", 0.5, 0.5, 0], ["P", "2g", 0, 0.5, 0.8481], ["O", "1c", 0.5, 0.5, 0.5], ["O", "1d", 0, 0, 0.5]], "relaxed_in": "r²SCAN", "starting_structure": "a calculated one from the Open Quantum Materials Database"}, "ground_state": {"method": "r²SCAN", "program": "our DFT code", "energy_above_hull_meV_per_atom": 0, "magnetic_order": "antiferromagnetic"}, "notes_on_the_results": {"notes": ["Within 1.5 eV of the Fermi level the density of states, per eV and atom and averaged over about 0.1 eV, is highest (1.15) at the upper end of that range. Within 1.5 eV of the Fermi level it is lowest (0.10) at −0.45 eV.", "These states are calculated without spin–orbit coupling, which would split Gd 4f, Ir 5d and Os 5d."]}, "run_times": {"this_property": ["Our DFT code, r²SCAN single point with density of states (8 atoms, 405 k-points, 2,312-point k-mesh for the density of states, spin-polarised): 2.2 min on 16 vCPUs (Intel Xeon)."]}}